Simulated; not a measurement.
{"formula": "BaLa2ZnS5", "space_group": "I4/mcm", "property": "vacancy", "of": {"defect": "S vacancy", "site": ["S", "4c", 0, 0, 0], "charge": 0}, "method": {"name": "r²SCAN supercell, relaxed in a fixed cell", "program": "dft", "known_error": "In 25 pure metals the vacancy's energy was 0.3 eV from the measured one on average and up to 1.1 eV off, and five vacancies other than O's in compounds with a gap were 0.2 to 1.1 eV too low; no alloy or metallic compound was checked, and of magnetic compounds only two oxides, whose O vacancies were 0.3 and 0.9 eV too high."}, "notes": ["It is in a supercell of 72 atoms that repeats every 11.3 Å.", "In the compound the chemical potential of S is at most its element's, and wherever it is lower, the vacancy costs less by as much.", "This functional tends to spread electrons that may really be localised, with a distortion and a deep level, and no starting structure was made to localise a single one.", "Only the neutral defect was calculated, though in a crystal with a gap a charged one may cost less.", "An element's sites are numbered in the order in which the structure lists them.", "The remaining notes are on the crystal's structure and ground state.", "The gap in r²SCAN is typically 20 to 30% too narrow, by our tests."], "caution": "Some of these results are doubtful; see the notes after them.", "structure": {"cell": {"a": 8.009, "c": 13.671}, "sites": [["Ba", "4a", 0, 0, 0.25], ["La", "8h", 0.1632, 0.6632, 0], ["Zn", "4b", 0, 0.5, 0.25], ["S", "4c", 0, 0, 0], ["S", "16l", 0.1495, 0.6495, 0.3633]], "relaxed_in": "r²SCAN", "starting_structure": "a measured one from the Crystallography Open Database"}, "values": {"formation_energy_with_its_atom_put_in_its_element_eV": 3.54, "the_same_with_no_atom_moved_eV": 4.4, "element_as": "orthorhombic S₈ (space group Fddd)", "change_of_net_moment_muB": null}, "ground_state": {"method": "r²SCAN", "program": "dft", "energy_above_hull_meV_per_atom": 0, "magnetic_order": "none"}, "notes_on_the_results": {"notes": ["Of the sites that DFT relaxed, the cheapest is S1.", "Relaxing moves the nearest atoms: 4 La by 0.15 Å outwards; 2 Ba by 0.12 Å outwards; 8 S by 0.17 Å inwards.", "It has no moment. A state with 1.0 μB lies 0.12 eV lower in this cell. It was set aside, since it lies higher once each has its estimated correction for band filling. That estimate is rough for such a vacancy, so its moment is unsure. The crystal's gap in r²SCAN is 1.86 eV, and the vacancy leaves 2.0 electrons in the conduction band or near it. Electrons or holes crowd the band of so small a cell, and an estimate of that, 0.51 eV, has been taken off the energy. Even so, the vacancy's energy can lie 0.5 eV from a lone one's.", "A learned potential (PET-OMat) gave DFT its first guesses, and found no other low minimum by pushing the atoms around this vacancy. Also relaxed: S2, 0.12 eV higher, but 0.40 eV lower without our estimates for crowded bands (its largest move is Zn's 0.78 Å and its highest filled level lies about 0.7 eV above the valence band)."]}, "run_times": {"this_property": ["The learned potential PET-OMat, relaxations of a supercell with a vacancy (71 atoms, 2 defect positions): 55 s on 16 vCPUs (AMD EPYC).", "r²SCAN relaxation in a fixed cell, 6 runs (4 k-points): from 20 s (72 atoms, 5 steps) to 55 s (71 atoms, 12 steps) on 16 vCPUs (AMD EPYC), summing to 3.6 min.", "r²SCAN single point, 11 runs (71 atoms): from 16 s (8 k-points) to 42 s (4 k-points, spin-polarised) on 16 vCPUs (AMD EPYC), summing to 5.5 min.", "r²SCAN single point, 3 runs: from 10 s (18 atoms, 16 k-points) to 44 s (71 atoms, 4 k-points) on 4 vCPUs (AMD EPYC), summing to 65 s.", "Together these used 2.8 vCPU-hours.", "Its runs, timed or not, include those on the perfect crystal, but not any shared ones behind its element's energy."]}}